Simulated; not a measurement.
{"formula": "Cr2OSe", "space_group": "P2_1/m", "property": "magnetic ground state among collinear orders", "method": {"name": "r²SCAN", "program": "dft", "known_error": "On insulators without a U in our tests, it told rightly whether a magnet has a net moment or is an antiferromagnet in 124 of 135, missed measured ordered moments by 0.4 μB on average, and gave an order to 9 of 22 that really have none. Its competing phases and elements may have used any of our builds. Put on one zero, their energies agreed within 0.13 meV per atom in nine of ten, but about one magnetic run in fifty ended in another state."}, "notes": ["The moments are spins alone, and a site's is that within a sphere whose radius is about 0.4 of its atom's shortest bond.", "A label such as Cr1 counts that element's sites, in the structure's order.", "r²SCAN puts the magnetic metals Cr, Fe and Co too low in energy beside many of their compounds, so this crystal's energy above the hull may be too high."], "caution": "Some of these results are doubtful; see the notes after them.", "structure": {"cell": {"a": 3.355, "b": 6.203, "c": 6.087, "beta": 104.39}, "sites": [["Cr", "2a", 0, 0, 0], ["Cr", "2e", 0.3191, 0.25, 0.5908], ["O", "2e", 0.9178, 0.25, 0.7922], ["Se", "2e", 0.6737, 0.25, 0.2616]], "relaxed_in": "r²SCAN", "starting_structure": "a calculated one from the Open Quantum Materials Database"}, "values": {"magnetic_order": "antiferromagnetic", "kind_of_order_is_decided_in_this_method": true, "net_moment_μB_per_formula_unit": 0.0, "site_moments_μB": {"Cr1": [2.92, -2.92], "Cr2": [3.06, -3.06]}, "list_of_orders": [{"order": "the ground state's order (spins opposed in none of the Cr1–Cr1 pairs at 3.07 Å, half of the Cr1–Cr2 pairs at 3.35 Å, all of the Cr1–Cr1 pairs at 3.40 Å, none of the Cr1–Cr2 pairs at 5.13 Å and half at 5.49 Å)", "energy_meV_per_magnetic_atom": -69}, {"order": "spins opposed in none of the Cr1–Cr1 pairs at 3.07 Å, all of the Cr1–Cr2 pairs at 3.35 Å, none of the Cr1–Cr1 pairs at 3.40 Å, none of the Cr1–Cr2 pairs at 5.13 Å and all at 5.49 Å", "energy_meV_per_magnetic_atom": -59}, {"order": "spins opposed in all of the Cr1–Cr1 pairs at 3.07 Å, half of the Cr1–Cr2 pairs at 3.35 Å, all of the Cr1–Cr1 pairs at 3.40 Å, half of the Cr1–Cr2 pairs at 5.13 Å and half at 5.49 Å", "energy_meV_per_magnetic_atom": -51}, {"order": "parallel spins", "energy_meV_per_magnetic_atom": 0}]}, "ground_state": {"method": "r²SCAN", "program": "dft", "energy_above_hull_meV_per_atom": 166}, "notes_on_the_results": {"notes": ["By their coarse meshes of k-points, the list's energies can be several meV off.", "The crystal's relaxation began in space group Cmcm with 8 atoms in the primitive cell, and didn't keep that symmetry.", "Spins are parallel out to 3.10 Å, and opposed in half of the Cr1–Cr2 pairs at 3.32 Å and in all of the Cr1–Cr1 pairs at 3.35 Å. The spins form alternating (101) layers, 2.6 Å apart. The pairs that Se bridges at over 140° are Cr–Se–Cr at 4.96 to 6.20 Å (144 to 148°), all parallel.", "This is the lowest state found from 11 collinear starts. The list's distances and energies, per Cr, are from rougher runs with fewer k-points, on the structure relaxed from parallel spins. With the two compared states relaxed and with the full k-points, this state lies 84 meV per Cr below parallel spins. The list leaves out further states, from −41 up. In the list, the states at −59 and 0 are metals.", "Without a U, the gap in r²SCAN of a compound with moments on an open d shell can be several times too narrow."]}}